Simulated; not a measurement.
{"formula": "Bi2Ge2O7", "space_group": "C2/m", "property": "point defect", "of": {"defect": "Ge vacancy"}, "method": {"name": "r²SCAN supercell at one k-point, searched from several starting structures in PBEsol, corrected for its size, and set against HSE06's band edges", "program": "VASP 6.6.1, with our DFT code for the band edges and the permittivity, and pydefect 0.10.1 for the correction"}, "notes": ["Charges from +4 to −4 were calculated, in a supercell of 66 atoms whose images lie 9.9 Å apart. There, at one mean-value k-point, away from Γ, VASP relaxed 24 defect structures with PBEsol, and then, with r²SCAN, the best at each charge that the defect held. A relaxation stops, often at its first step in the second functional, once it is predicted to gain under 4 meV more in the first or 8 meV in the second, and that gain is counted. One that runs out of steps may have up to 50 meV left. The size correction (after Kumagai and Oba) uses a static permittivity of 15 to 30 by axis.", "The band edges are HSE06's, by our DFT code, 3.2 eV apart. Aligned by the mean electrostatic potential, HSE06's valence-band top lies 0.49 eV below r²SCAN's, and its conduction-band bottom 0.24 eV above r²SCAN's, whose gap is 2.42 eV with the supercell's settings. These values leave out spin–orbit coupling, which narrows the ground state's gap by 0.37 eV. Unless it is said below, a deep level stays put while those edges move, so its depth changes by that edge's shift.", "Only the nearest neighbours are listed, so longer bonds may be left out.", "The remaining notes are on the crystal's structure and ground state.", "With spin–orbit coupling a gap in r²SCAN is usually too narrow, so it needn't be nearer the real one than the gap without."], "caution": "The crystal's structure or ground state is in some doubt; see the notes after the results.", "structure": {"cell": {"a": 7.324, "b": 9.102, "c": 4.935, "beta": 99.45}, "sites": [["Bi", "4g", 0, 0.2992, 0], ["Ge", "4i", 0.2296, 0, 0.4336], ["O", "2c", 0, 0, 0.5], ["O", "4i", 0.3816, 0, 0.7513], ["O", "8j", 0.2614, 0.1588, 0.2494]], "relaxed_in": "r²SCAN", "starting_structure": "a calculated one, made by putting other elements into a structure from the Materials Project or the Crystallography Open Database and relaxing it with the learned potential PET-OMat"}, "values": {"stable_charges": null, "transition_levels": null, "formation_energy_with_fermi_level_at_valence_band_top_eV": null, "formation_energy_with_fermi_level_in_mid_gap_eV": null}, "ground_state": {"method": "r²SCAN", "program": "our DFT code", "energy_above_hull_meV_per_atom": 48, "magnetic_order": "none"}, "notes_on_the_results": {"notes": ["The defect's levels aren't settled, since at a charge of +4, +2, +1, 0, −2 and −4 the whole cell rearranged. Started from the same rearrangement, the perfect supercell falls by 0.12 eV in PBEsol, so at the search's rough settings the crystal itself isn't stable.", "The study goes on without counting those runs of the defect, so none of the numbers below is settled. That leaves no calculated state at a charge of +1, 0, −2 and −4, though one there may be stable. It may lie far lower, so any formation energy below may be far too high, and any charge beyond those that were calculated is a guess. Started from the distortion around one of the defect's states, the perfect supercell falls by 0.15 eV in PBEsol, and each state's energy may hold a gain of that kind. As the Fermi level rises through the gap, the defect's charge goes from +4 to +2, then +1, then 0. (+4/+2) lies 0.42 eV above the valence-band top and 2.74 eV below the conduction-band bottom. It takes more than one electron at once, and there the charge +3 lies 0.90 eV higher. But the hole at +3 is taken to move with the valence-band top, and those at +4 aren't, in much the same structure, so a negative U isn't shown. (+2/+1) isn't settled: at a charge of +1, a state that holds its electron may be missing. (+1/0) isn't settled: at a charge of +1, a state that holds its electron may be missing. It isn't known whether the defect can turn negative.", "At a charge of +2, one O atom nearby moves 1.8 Å, into the empty site, and then has 2 O at 1.34 Å. At a charge of +4, one O atom nearby moves 1.6 Å, into the empty site, and then has 2 O at 1.32 Å.", "Formation energy, not settled: 6.99 eV with the Fermi level in mid-gap (3.01 eV at the valence-band top and 10.05 eV or less at the conduction-band bottom), under the conditions of growth that favour the defect most, with a chemical potential, counted from the element at 0 K, of −3.25 eV for Ge, in equilibrium with O₂ gas at 1000 K and 1 bar and solid GeO₂ from the Materials Project. Under the conditions that favour it least, it costs 2.49 eV more. These energies put the crystal 48 meV per atom above its competing phases of other formulas, so it is taken as level with them, which narrows the chemical potentials' range or fixes them.", "At a charge of +4, +2, +1, 0, −2 and −4 at least one starting structure didn't settle, or rearranged the whole cell, and is left out. At a charge of −2 or above, the vacancy's holes can bond the anions around it in many ways. So further starting structures brought those anions together, or moved one towards the empty site. The most promising new structures, if any, were also relaxed in r²SCAN, and count where it finds them clearly lower. A still lower one isn't ruled out. Not every starting structure settled in the search for a distortion that traps an electron at a charge of +2, so a lower state at a charge of +1 may have been missed.", "These further numbers aren't settled. States at a charge of +4, +2, +1, 0, −2 and −4 aren't counted, since the whole cell rearranged. If they are counted, then by r²SCAN's own states, at +4, +3, +2, +1, 0, −2 and −4, the metastable (+2/+1) lies 0.39 eV above the valence-band top, (+4/+1) lies 0.41 eV above the valence-band top, (+1/0) lies 0.41 eV above the valence-band top, (0/−4) lies 1.20 eV above the valence-band top, the uncounted state at a charge of +4 misses being stable by 1.17 eV, the uncounted state at a charge of +2 misses being stable by 0.50 eV and the uncounted state at a charge of −2 misses being stable by 0.25 eV. A carrier in a wide orbital is counted from its band edge there, and moves with it from r²SCAN to HSE06. The energy of so spread a hole depends on the cell. At its one k-point, the perfect crystal's highest filled level lies 0.01 eV below the valence-band top. A rearranged cell's energy may include the 0.12 eV that the perfect supercell gains too. The formation energy in mid-gap is then 3.14 eV, under the conditions of growth that favour the defect most. At a charge of +1 the search for a trapped electron found one that is bound by 2.54 eV, but its level reached the gap's other edge, where this method can't follow it. The distortion that traps the electron costs 0.30 eV, so that its light would peak at 0.32 eV.", "The remaining notes are on the crystal's structure and ground state.", "Learned potentials relaxed some other structures of this formula and put them higher, and DFT didn't calculate them, so one may still be lower.", "Without spin–orbit coupling, a wide gap in r²SCAN of an oxide of Bi is typically within about 10% of the measured edge of absorption."], "on_the_method": {"known_error": "This sort of defect wasn't checked systematically, but donors' levels deeper than 0.1 eV were 0.4 eV from measured ones on average, and anion vacancies' 0.6 eV; formation energies were 0.5 eV off for Schottky and Frenkel pairs, nearly all in halides, and a like calculation of neutral oxygen vacancies was 0.8 eV off."}}, "run_times": {"this_property": ["Our DFT code, r²SCAN single point (11 atoms, 60 k-points): 6 s on 4 vCPUs (AMD EPYC).", "Our DFT code, HSE06 single point with band energies (11 atoms, 75 k-points, bands at 3 k-points): 62 s on 16 vCPUs (AMD EPYC).", "Our DFT code, r²SCAN single point with band energies (11 atoms, 135 k-points, bands at 4 k-points): 8 s on 4 vCPUs (AMD EPYC).", "Our DFT code, r²SCAN DFPT Γ-point phonons, permittivity and Born charges with their ground state (11 atoms, 96 k-points, further k-points of its own for the field's response): 31 s on 16 vCPUs (AMD EPYC).", "Our DFT code, r²SCAN DFPT Γ-point phonons with their ground state (11 atoms, 384 k-points): 53 s on 16 vCPUs (AMD EPYC).", "pydefect, finite-size charge corrections, 35 runs: 2 to 4 s each on 4 vCPUs, summing to 86 s.", "Its runs, timed or not, include those on the perfect crystal, and any on an element, but not those behind its hull of competing phases."]}}